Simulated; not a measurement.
{"formula": "C6H8AgIN2", "space_group": "P-1", "property": "Seebeck coefficient against doping and temperature", "of": {"carriers": "holes"}, "method": {"name": "Boltzmann equation at a constant relaxation time, on r²SCAN's bands with spin–orbit coupling and without rVV10", "program": "The DFT code and BoltzTraP2 26.3.1", "known_error": "In our only tests with gaps over 1 eV in r²SCAN, on three oxides and TiCoSb, whose gaps reach 2.2 eV, it fell short of all 14 measured coefficients, typically by a third. Our checks add no k-points between the lines that a note describes, so a value can occasionally be off by several times what they show, above all where many bands cross near an edge, as in a supercell."}, "notes": ["Each mass is that of one parabolic band with as many holes and the same conductivity or Seebeck coefficient.", "While one sign of carrier conducts, the coefficient depends on how the relaxation time changes with energy, and not on its length. The second set of values has scattering in proportion to the density of states, which in doped crystals missed measurements by more, nearly always falling short, and sometimes had the wrong sign.", "The highest power factor is sought among the dopings of 10¹⁷ to 10²¹ per cm³ that give the coefficient the carriers' own sign, and leave the Fermi level within 0.5 eV of the gap.", "Doping only moves the Fermi level in the static crystal's bands, which is crude at 10²¹ per cm³. Phonon drag and polarons are left out, and whether the crystal can be so doped or so heated isn't calculated.", "The remaining notes are on the crystal's structure and ground state.", "r²SCAN+rVV10 puts Cu's and Ag's filled d levels too high, so such a compound's gap is typically 0.6 to 1.1 eV too narrow, and can close."], "caution": "Some of these results are doubtful; see the notes after them.", "structure": {"cell": {"a": 4.496, "b": 9.459, "c": 10.604, "alpha": 111.92, "beta": 94.2, "gamma": 96.03}, "sites": [["Ag", "2i", 0.2349, 0.028, 0.4236], ["C", "2i", 0.1583, 0.2194, 0.1358], ["C", "2i", 0.3073, 0.3448, 0.2474], ["C", "2i", 0.3807, 0.6007, 0.9064], ["C", "2i", 0.4596, 0.7807, 0.1565], ["C", "2i", 0.4576, 0.563, 0.7745], ["C", "2i", 0.4592, 0.2709, -0.0126], ["N", "2i", 0.2308, 0.1821, 0.0085], ["N", "2i", 0.3325, 0.9263, 0.197], ["H", "2i", -0.0299, 0.1456, 0.1483], ["H", "2i", 0.1427, 0.9114, 0.1309], ["H", "2i", 0.1961, 0.5323, 0.9272], ["H", "2i", 0.238, 0.3694, 0.3482], ["H", "2i", 0.2956, 0.6935, 0.1671], ["H", "2i", 0.335, 0.4639, 0.6901], ["H", "2i", 0.3401, 0.2026, 0.7712], ["H", "2i", 0.4835, 1.0082, 0.187], ["I", "2i", 0.1854, 0.7631, 0.496]], "relaxed_in": "r²SCAN+rVV10", "starting_structure": "a measured one from the Crystallography Open Database"}, "values": {"net_doping_per_cm3": [1e+18, 1e+19, 1e+20, 1e+21], "seebeck_coefficient_microvolt_per_K": {"300 K": [627, 429, 228, 15], "600 K": [658, 459, 258, 37], "900 K": [676, 477, 277, 68]}, "seebeck_coefficient_with_scattering_by_density_of_states_microvolt_per_K": {"300 K": [657, 458, 259, 24], "600 K": [680, 482, 280, 36], "900 K": [685, 486, 285, 52]}, "seebeck_coefficient_by_axis_microvolt_per_K": {"best conducting": {"300 K": [629, 430, 229, 15], "600 K": [658, 459, 258, 36], "900 K": [675, 477, 276, 65]}, "second": {"300 K": [544, 345, 138, -13], "600 K": [595, 397, 198, 242], "900 K": [709, 512, 326, 258]}, "third": {"300 K": [578, 380, 179, 71], "600 K": [723, 526, 341, 305], "900 K": [903, 705, 511, 314]}}, "conductivity_over_relaxation_time_1e18_per_ohm_m_s": {"300 K": [0.017, 0.17, 1.7, 13], "600 K": [0.015, 0.15, 1.5, 11], "900 K": [0.013, 0.13, 1.3, 9.5]}, "conductivity_over_relaxation_time_by_axis_1e18_per_ohm_m_s": {"best conducting": {"300 K": [0.049, 0.49, 4.9, 38], "600 K": [0.045, 0.45, 4.4, 33], "900 K": [0.039, 0.39, 3.8, 28]}, "second": {"300 K": [0.00092, 0.009, 0.074, 0.051], "600 K": [0.00043, 0.0043, 0.037, 0.17], "900 K": [0.00034, 0.0034, 0.032, 0.34]}, "third": {"300 K": [5.5e-05, 0.00054, 0.0048, 0.022], "600 K": [4.3e-05, 0.00042, 0.0041, 0.066], "900 K": [7.8e-05, 0.00078, 0.0081, 0.15]}}, "fermi_level_below_the_valence_band_top_eV": {"300 K": [-0.14, -0.08, -0.01, 0.15], "600 K": [-0.31, -0.19, -0.07, 0.15], "900 K": [-0.49, -0.32, -0.13, 0.13]}, "conductivity_mass_in_electron_masses": {"300 K": [1.7, 1.7, 1.7, 2.2], "600 K": [1.9, 1.9, 1.9, 2.5], "900 K": [2.2, 2.2, 2.2, 3.0]}, "seebeck_mass_in_electron_masses": {"300 K": [2.8, 2.8, 2.6, 0.5], "600 K": [1.8, 1.8, 1.7, 0.63], "900 K": [1.4, 1.4, 1.3, 0.78]}, "highest_power_factor_over_relaxation_time_1e10_W_per_m_K2_s": {"300 K": 9.0, "600 K": 11, "900 K": 12}, "doping_at_that_power_factor_per_cm3": {"300 K": 2e+20, "600 K": 2e+20, "900 K": 3e+20}, "seebeck_coefficient_at_that_power_factor_microvolt_per_K": {"300 K": 187, "600 K": 192, "900 K": 195}, "gap_of_these_bands_eV": 2.53}, "ground_state": {"method": "r²SCAN+rVV10", "program": "dft", "energy_above_hull_meV_per_atom": 175, "magnetic_order": "none"}, "notes_on_the_results": {"notes": ["The bands have a gap of 2.53 eV, against a gap of 2.63 eV without spin–orbit coupling.", "Within 0.3 eV of their top, the valence bands have maxima at Γ (one valley).", "The sums count the calculated bands' states within 1.2 eV of the band edges, with BoltzTraP2's limit on the Fermi function's argument (fd._FD_XMAX) set to 60. For the second set, our script finds the mean squared velocity at each energy in bins of 0.005 meV, on up to eight randomly shifted k-meshes.", "BoltzTraP2 interpolated the bands from 1,284 k-points that symmetry leaves distinct, and misses further points near the edges by about 1 meV. The crystal's lattice planes lie up to 9.8 Å apart, so each k-point near a band edge was put on a line of 16 across the zone, at right angles to those planes. As a check, the sums were repeated with lines of half as many, and with a Fourier series that is smoother from one line to the next, each time with other random shifts. That changes the given tables of Seebeck coefficients and conductivities by 1% or less, with a coefficient's size taken as at least 86 μV/K and at most 500.", "The values without an axis are for grains of all orientations side by side. In so low a symmetry the axes are the conductivity's principal ones, which are found anew at each doping and temperature. It can conduct under 5% as well along the second and along the third as it does at best, so the coefficient there is of little use.", "The remaining notes are on the crystal's structure and ground state.", "The crystal's relaxation moved far from the starting structure.", "Its volume ends 7% smaller and its cell's b ends 8% shorter than in the measured structure from which it began. The calculation leaves out thermal and zero-point expansion."]}, "run_times": {"this_property": ["r²SCAN single point, 2 runs (36 atoms): 10 s (24 k-points) and 22 s (112 k-points) on 16 vCPUs (AMD EPYC).", "r²SCAN single point with band energies, 3 runs (36 atoms, 24 k-points): from 10 s (bands at 15 k-points) to 18 s (bands at 68 k-points) on 16 vCPUs (AMD EPYC), summing to 40 s.", "r²SCAN+SOC single point with band energies, 3 runs (36 atoms, 24 k-points): from 89 s (bands at 144 k-points) to 2.5 min (bands at 145 k-points) on 16 vCPUs (Intel Xeon), summing to 5.7 min.", "r²SCAN+SOC single point with band energies, 4 runs (36 atoms, 24 k-points): from 3.6 min to 8.3 min (both of those: bands at 243 k-points) on 16 vCPUs (Intel Xeon), summing to 25 min.", "BoltzTraP2, band interpolation and Boltzmann transport, 3 runs (36 atoms, 10 bands): from 9 s (644 irreducible k-points) to 15 s (1,284 irreducible k-points) on 4 vCPUs (AMD EPYC), summing to 35 s.", "BoltzTraP2, band interpolation and search for valleys (36 atoms, 10 bands, 319 irreducible k-points): 5 s on 4 vCPUs (AMD EPYC).", "Together these used 8.6 vCPU-hours."]}}